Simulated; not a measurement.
{"material": "amorphous Si₀.₉Mg₀.₁O₁.₉ on GaSb", "family": "amorphous insulators on silicon, germanium and other cubic channels", "design": {"channel": "GaSb", "host": "Si", "guest": "Mg", "share": 0.1, "nitrogen": 0}, "what": "one periodic stack of amorphous Si₀.₉Mg₀.₁O₁.₉ and GaSb(001), with two interfaces", "formula": "Ga48Mg6O126Sb40Si54", "method": "A stack is periodic, with two abrupt interfaces on GaSb(001), and has no native oxide, interlayer, hydrogen or fixed charge. Both of the channel's faces end in Ga. The insulator has just enough extra anions to take the electrons of the faces' cut bonds. The insulator was melted and quenched between the faces by the learned potential PET-MAD, with every mass set to 25 u, under restraints that keep the channel whole, its back bonds free of anions, the anions apart and the film unpolarised. Then r²SCAN relaxed it for up to about eight steps at one k-point, with the channel's inner planes held, and lined up the two sides by the potentials at their atoms. The insulator's edges are medians over 6 cells of the glass alone, which PET-MAD quenched and r²SCAN relaxed. They are from PBE0 with 1/ε∞ of exact exchange, in one snapshot of PET-MAD's zero-point and 300 K vibrations. The channel's edges are HSE06's at r²SCAN's lattice, with the valence edge raised as spin–orbit coupling raises r²SCAN's. The code is our DFT code, but for the channel's lattice and spin–orbit shift and the glass's ε∞, which are VASP's.", "check_against_measurements": {"summary": "This method failed its check, against internal photoemission from one group on 12 channels and photoemission from seven groups on silicon. Between channels, a change in the insulator's conduction edge over the channel's valence edge was 0.68 eV off (root mean square), where 0.5 was allowed and predicting no change gives 0.70. A change of insulator was 0.69 eV off for electrons, against 0.64, and 0.87 for holes, against 0.92. Without silica, both were about twice as far off as predicting no change. Against internal photoemission, the conduction edges of insulators other than silica lay 0.5 eV too low on silicon, on average, and 0.5 eV too high on germanium. Barriers for holes were 0.7 eV too high on average, and Al₂O₃'s and HfO₂'s on silicon 0.9 to 2.3 eV too high. Nine of the alloy channels weren't compared, SiGe among them. The channel's gap, which the barrier for electrons subtracts, is unchecked, as are the density, the permittivity and the bonds.", "properties": {}}, "caveats": ["The potential feels no long-range field, and it sets where the ions near the interface end up, and so the interface's dipole. Melting eight pairs again in r²SCAN moved their mean barriers by up to 0.7 eV, and the standard errors leave that out.", "A stack has a gap if r²SCAN gives it over 0.3 eV at its one k-point. The others are averaged in, and the mean is unsound if they are the majority.", "By our own rule, a cell is partly crystallised if its cations' strongest Bragg peak is over half a perfect crystal's. Glassy ones have 0.15 to 0.4 of it, and some lie between.", "The hybrid's gaps of these glasses can miss those of real films by about 2 eV either way. Silica's is 9.9 eV against a measured 8.9 (Afanas'ev and Stesmans, 2000)."], "this_stack": {"electron_barrier_ev": 2.938, "hole_barrier_ev": 5.412, "r2scan_gap_at_one_k_point_ev": 1.138}, "mean_of_all_stacks": {"electron_barrier_ev": 3.523, "hole_barrier_ev": 4.829, "percent_with_a_gap": 90.0}, "partly_crystallised": false, "strongest_bragg_peak_of_the_cations": 0.146, "mean_atom_of_the_channel_faces": {"bonds_to_insulator_anions": 1.938, "bonds_to_insulator_cations": 0.062, "bonds_along_the_face": 0.0, "share_with_under_four_bonds": 0.125}, "largest_force_left_ev_angstrom": 0.068, "quench_ps": 14.1, "structure_from_learned_potential": {"lattice_angstrom": [[12.272, 0.0, 0.0], [0.0, 12.272, 0.0], [0.0, 0.0, 32.999]], "sites_fractional": [["Ga", 0.0086, 0.9875, 0.4619], ["Ga", 0.2835, 0.2227, 0.4635], ["Ga", 0.0003, 0.4868, 0.445], ["Ga", 0.2372, 0.6639, 0.4801], ["Ga", 0.5197, 0.987, 0.4728], ["Ga", 0.8036, 0.278, 0.4655], ["Ga", 0.5397, 0.5214, 0.4629], ["Ga", 0.7358, 0.7268, 0.4675], ["Sb", 0.1434, 0.3544, 0.416], ["Sb", 0.3937, 0.1009, 0.4161], ["Sb", 0.1467, 0.8615, 0.4233], ["Sb", 0.3837, 0.6278, 0.42], ["Sb", 0.6375, 0.366, 0.4215], ["Sb", 0.8847, 0.1241, 0.4171], ["Sb", 0.6314, 0.8696, 0.4198], ["Sb", 0.8757, 0.636, 0.414], ["Ga", 0.0041, 0.2504, 0.37], ["Ga", 0.2474, 0.9949, 0.3729], ["Ga", 0.01, 0.7634, 0.3725], ["Ga", 0.2538, 0.4999, 0.3728], ["Ga", 0.5022, 0.2471, 0.3735], ["Ga", 0.7518, 0.9999, 0.3725], ["Ga", 0.5007, 0.7554, 0.372], ["Ga", 0.7496, 0.4995, 0.3724], ["Sb", 0.125, 0.125, 0.3254], ["Sb", 0.375, 0.375, 0.3254], ["Sb", 0.125, 0.625, 0.3254], ["Sb", 0.375, 0.875, 0.3254], ["Sb", 0.625, 0.125, 0.3254], ["Sb", 0.875, 0.375, 0.3254], ["Sb", 0.625, 0.625, 0.3254], ["Sb", 0.875, 0.875, 0.3254], ["Ga", 0.0, 0.0, 0.2789], ["Ga", 0.25, 0.25, 0.2789], ["Ga", 0.0, 0.5, 0.2789], ["Ga", 0.25, 0.75, 0.2789], ["Ga", 0.5, 0.0, 0.2789], ["Ga", 0.75, 0.25, 0.2789], ["Ga", 0.5, 0.5, 0.2789], ["Ga", 0.75, 0.75, 0.2789], ["Sb", 0.125, 0.375, 0.2324], ["Sb", 0.375, 0.125, 0.2324], ["Sb", 0.125, 0.875, 0.2324], ["Sb", 0.375, 0.625, 0.2324], ["Sb", 0.625, 0.375, 0.2324], ["Sb", 0.875, 0.125, 0.2324], ["Sb", 0.625, 0.875, 0.2324], ["Sb", 0.875, 0.625, 0.2324], ["Ga", 0.0, 0.25, 0.1859], ["Ga", 0.25, 0.0, 0.1859], ["Ga", 0.0, 0.75, 0.1859], ["Ga", 0.25, 0.5, 0.1859], ["Ga", 0.5, 0.25, 0.1859], ["Ga", 0.75, 0.0, 0.1859], ["Ga", 0.5, 0.75, 0.1859], ["Ga", 0.75, 0.5, 0.1859], ["Sb", 0.125, 0.125, 0.1395], ["Sb", 0.375, 0.375, 0.1395], ["Sb", 0.125, 0.625, 0.1395], ["Sb", 0.375, 0.875, 0.1395], ["Sb", 0.625, 0.125, 0.1395], ["Sb", 0.875, 0.375, 0.1395], ["Sb", 0.625, 0.625, 0.1395], ["Sb", 0.875, 0.875, 0.1395], ["Ga", 0.9848, 0.0124, 0.0942], ["Ga", 0.2435, 0.2597, 0.0947], ["Ga", 0.9975, 0.5003, 0.093], ["Ga", 0.2371, 0.7669, 0.0955], ["Ga", 0.5043, 0.9984, 0.0903], ["Ga", 0.7332, 0.2669, 0.0932], ["Ga", 0.5001, 0.5017, 0.0905], ["Ga", 0.7421, 0.7538, 0.0908], ["Sb", 0.1188, 0.3772, 0.0461], ["Sb", 0.394, 0.1583, 0.0529], ["Sb", 0.1203, 0.9032, 0.0491], ["Sb", 0.3654, 0.6424, 0.0537], ["Sb", 0.6409, 0.401, 0.0391], ["Sb", 0.8506, 0.1339, 0.0505], ["Sb", 0.618, 0.8647, 0.0389], ["Sb", 0.8685, 0.6234, 0.0448], ["Ga", 0.9606, 0.2728, 0.0049], ["Ga", 0.2608, 0.0411, 0.0129], ["Ga", 0.0325, 0.7315, 0.016], ["Ga", 0.2152, 0.5474, 0.0105], ["Ga", 0.5029, 0.2833, 0.9961], ["Ga", 0.7452, 0.0037, 0.9976], ["Ga", 0.4763, 0.7306, 0.9934], ["Ga", 0.8156, 0.4913, 0.9817], ["O", 0.1144, 0.6391, 0.9887], ["Si", 0.135, 0.9022, 0.9033], ["Si", 0.79, 0.6759, 0.8119], ["O", 0.6926, 0.4105, 0.5435], ["O", 0.7081, 0.0643, 0.7395], ["O", 0.2808, 0.9606, 0.7878], ["O", 0.6664, 0.6149, 0.6519], ["Si", 0.9052, 0.1318, 0.5388], ["O", 0.0539, 0.0245, 0.7192], ["Si", 0.6535, 0.3316, 0.5805], ["Si", 0.0382, 0.3015, 0.5728], ["O", 0.506, 0.1981, 0.9476], ["O", 0.8091, 0.5598, 0.7919], ["O", 0.9503, 0.2629, 0.8478], ["O", 0.4001, 0.5173, 0.7616], ["Si", 0.0885, 0.6646, 0.8795], ["Si", 0.142, 0.6883, 0.5635], ["Si", 0.4688, 0.1215, 0.7026], ["O", 0.3358, 0.4184, 0.5613], ["O", 0.0389, 0.9759, 0.9221], ["O", 0.155, 0.3065, 0.8378], ["O", 0.7132, 0.3325, 0.7034], ["O", 0.9585, 0.1934, 0.5792], ["O", 0.6259, 0.8707, 0.7491], ["O", 0.8809, 0.1306, 0.9092], ["O", 0.6102, 0.996, 0.8119], ["O", 0.903, 0.8854, 0.7209], ["O", 0.4266, 0.5506, 0.6147], ["Si", 0.0366, 0.3149, 0.8169], ["O", 0.6852, 0.5318, 0.7282], ["O", 0.0218, 0.5167, 0.6428], ["O", 0.3965, 0.9007, 0.58], ["Si", 0.3225, 0.4365, 0.7862], ["Si", 0.143, 0.1087, 0.7029], ["O", 0.7286, 0.3274, 0.6212], ["Si", 0.7057, 0.5406, 0.5347], ["O", 0.3603, 0.3362, 0.6321], ["Si", 0.3558, 0.4426, 0.5135], ["Si", 0.5536, 0.1241, 0.5471], ["O", 0.3524, 0.3323, 0.4876], ["O", 0.8944, 0.8004, 0.6476], ["O", 0.2903, 0.885, 0.7115], ["O", 0.2899, 0.6951, 0.743], ["O", 0.2784, 0.1208, 0.8426], ["Si", 0.6181, 0.2088, 0.853], ["O", 0.7995, 0.9323, 0.7932], ["O", 0.8298, 0.4557, 0.8593], ["Si", 0.6981, 0.4075, 0.7439], ["O", 0.2658, 0.5285, 0.498], ["Si", 0.623, 0.9636, 0.859], ["O", 0.2284, 0.1308, 0.9708], ["O", 0.0173, 0.1537, 0.9661], ["Si", 0.7067, 0.0623, 0.6896], ["O", 0.4009, 0.7385, 0.6336], ["O", 0.1997, 0.5878, 0.886], ["Si", 0.2684, 0.9894, 0.8355], ["O", 0.8934, 0.7386, 0.7922], ["O", 0.5051, 0.5961, 0.9696], ["Si", 0.9313, 0.4745, 0.5183], ["Mg", 0.5527, 0.6574, 0.6148], ["Mg", 0.214, 0.4277, 0.9209], ["O", 0.8348, 0.0208, 0.5433], ["O", 0.7836, 0.156, 0.6694], ["O", 0.4409, 0.1612, 0.5662], ["O", 0.7477, 0.1941, 0.8503], ["O", 0.2497, 0.0911, 0.7294], ["O", 0.1145, 0.3533, 0.6096], ["O", 0.5823, 0.0841, 0.8814], ["Si", 0.3257, 0.5839, 0.8664], ["O", 0.666, 0.592, 0.4892], ["O", 0.5546, 0.8564, 0.8715], ["O", 0.4004, 0.518, 0.8997], ["O", 0.0318, 0.5341, 0.497], ["O", 0.577, 0.3083, 0.8774], ["O", 0.1721, 0.0643, 0.5744], ["O", 0.3972, 0.5799, 0.6881], ["O", 0.8865, 0.4051, 0.4776], ["O", 0.4742, 0.8038, 0.8012], ["O", 0.0368, 0.4309, 0.7155], ["Si", 0.8522, 0.5641, 0.8878], ["O", 0.0813, 0.7065, 0.8323], ["O", 0.5629, 0.1122, 0.4981], ["Si", 0.9523, 0.4589, 0.6782], ["O", 0.0511, 0.2653, 0.7712], ["O", 0.9615, 0.3973, 0.5563], ["O", 0.7499, 0.9481, 0.8703], ["O", 0.5329, 0.3674, 0.5963], ["O", 0.1001, 0.8039, 0.7141], ["O", 0.383, 0.1497, 0.6674], ["O", 0.0249, 0.9517, 0.6159], ["Si", 0.1485, 0.0003, 0.6164], ["Si", 0.8719, 0.1667, 0.8625], ["O", 0.4838, 0.2223, 0.7336], ["Si", 0.3235, 0.8198, 0.6064], ["O", 0.9398, 0.8614, 0.8511], ["O", 0.2155, 0.4015, 0.7587], ["O", 0.3669, 0.9212, 0.8557], ["O", 0.5824, 0.8013, 0.5848], ["O", 0.0456, 0.8837, 0.7823], ["Si", 0.8537, 0.4487, 0.8103], ["Si", 0.6862, 0.9693, 0.7723], ["O", 0.1288, 0.2575, 0.541], ["O", 0.6584, 0.6117, 0.57], ["O", 0.2887, 0.5192, 0.9623], ["O", 0.5862, 0.3804, 0.7674], ["Si", 0.4101, 0.4239, 0.6012], ["O", 0.6697, 0.7181, 0.8002], ["O", 0.9027, 0.3402, 0.6651], ["O", 0.1404, 0.2462, 0.702], ["Si", 0.822, 0.8373, 0.6871], ["O", 0.5816, 0.0955, 0.677], ["O", 0.2314, 0.7009, 0.6672], ["O", 0.9855, 0.5886, 0.8911], ["Mg", 0.7246, 0.7531, 0.5722], ["O", 0.3508, 0.9296, 0.9978], ["O", 0.6522, 0.0419, 0.9566], ["Si", 0.9478, 0.0552, 0.9413], ["O", 0.5141, 0.6886, 0.7396], ["O", 0.1448, 0.7241, 0.5166], ["O", 0.1213, 0.5598, 0.5737], ["O", 0.1388, 0.1674, 0.8993], ["O", 0.7934, 0.3688, 0.7774], ["Si", 0.3645, 0.9059, 0.9502], ["O", 0.0505, 0.7505, 0.5908], ["O", 0.4518, 0.3906, 0.9592], ["Si", 0.1453, 0.1281, 0.5323], ["Si", 0.227, 0.7683, 0.7086], ["Mg", 0.2479, 0.2489, 0.652], ["O", 0.7492, 0.8142, 0.5155], ["O", 0.858, 0.5438, 0.6881], ["O", 0.3014, 0.3049, 0.8913], ["Si", 0.332, 0.6178, 0.6476], ["Si", 0.2227, 0.2225, 0.8672], ["O", 0.2261, 0.1123, 0.4957], ["O", 0.8374, 0.2174, 0.514], ["O", 0.4428, 0.0179, 0.7326], ["Si", 0.127, 0.4909, 0.6155], ["O", 0.4981, 0.8812, 0.5114], ["Si", 0.1381, 0.1997, 0.9475], ["O", 0.0999, 0.7744, 0.9061], ["O", 0.2395, 0.5188, 0.6372], ["O", 0.4449, 0.9983, 0.9308], ["Si", 0.5185, 0.8944, 0.5602], ["Si", 0.9964, 0.795, 0.8138], ["O", 0.9868, 0.4354, 0.8082], ["Si", 0.8502, 0.895, 0.5283], ["Mg", 0.4504, 0.3131, 0.9078], ["Si", 0.7379, 0.6045, 0.6911], ["O", 0.233, 0.904, 0.626], ["O", 0.7437, 0.9409, 0.6745], ["O", 0.2461, 0.9149, 0.9285], ["O", 0.4786, 0.4921, 0.5111], ["O", 0.8686, 0.8368, 0.5736], ["O", 0.2591, 0.7259, 0.5812], ["O", 0.8728, 0.9822, 0.9695], ["O", 0.8382, 0.5602, 0.5327], ["O", 0.9372, 0.8862, 0.4931], ["O", 0.9125, 0.0649, 0.8359], ["Si", 0.4179, 0.5162, 0.9505], ["O", 0.3793, 0.7031, 0.86], ["O", 0.159, 0.9414, 0.8566], ["Si", 0.9648, 0.8351, 0.6087], ["O", 0.1338, 0.3279, 0.9529], ["O", 0.8009, 0.5549, 0.9321], ["O", 0.6481, 0.2092, 0.5636], ["O", 0.0217, 0.0862, 0.5156], ["Si", 0.0267, 0.8991, 0.7341], ["O", 0.8006, 0.6656, 0.8612], ["O", 0.8792, 0.362, 0.9748], ["Si", 0.4423, 0.8163, 0.8481], ["Si", 0.3185, 0.983, 0.7419], ["Si", 0.8506, 0.9504, 0.8379], ["Si", 0.5054, 0.2809, 0.7765], ["Si", 0.5731, 0.7662, 0.7717], ["Si", 0.1114, 0.3414, 0.7376], ["Si", 0.546, 0.0794, 0.934], ["Mg", 0.4572, 0.2101, 0.6197], ["O", 0.42, 0.7881, 0.9465], ["O", 0.3031, 0.5052, 0.828], ["O", 0.56, 0.199, 0.8093], ["O", 0.5871, 0.0062, 0.5672], ["O", 0.1572, 0.0954, 0.6529], ["O", 0.3913, 0.3265, 0.7954], ["Si", 0.7803, 0.2891, 0.6643], ["O", 0.7652, 0.7308, 0.7059], ["Si", 0.4002, 0.6231, 0.7335]]}, "structure_after_r2scan": {"lattice_angstrom": [[12.272, 0.0, 0.0], [0.0, 12.272, 0.0], [0.0, 0.0, 32.999]], "sites_fractional": [["Ga", 0.009, 0.9798, 0.4594], ["Ga", 0.2818, 0.2143, 0.4623], ["Ga", 0.0038, 0.4799, 0.4454], ["Ga", 0.2464, 0.6475, 0.4812], ["Ga", 0.5193, 0.9785, 0.4719], ["Ga", 0.8033, 0.2693, 0.4649], ["Ga", 0.5397, 0.5115, 0.4638], ["Ga", 0.7373, 0.7138, 0.466], ["Sb", 0.1458, 0.3494, 0.4164], ["Sb", 0.3957, 0.0947, 0.4155], ["Sb", 0.1519, 0.8575, 0.4229], ["Sb", 0.3879, 0.6215, 0.4206], ["Sb", 0.6389, 0.3616, 0.4215], ["Sb", 0.8862, 0.1189, 0.4166], ["Sb", 0.6339, 0.8626, 0.4201], ["Sb", 0.8804, 0.6284, 0.4138], ["Ga", 0.004, 0.249, 0.3698], ["Ga", 0.2467, 0.9945, 0.3719], ["Ga", 0.0109, 0.7637, 0.3724], ["Ga", 0.2538, 0.498, 0.3728], ["Ga", 0.5013, 0.2454, 0.3734], ["Ga", 0.7505, 0.9975, 0.3721], ["Ga", 0.5, 0.7547, 0.3718], ["Ga", 0.7483, 0.4972, 0.3721], ["Sb", 0.125, 0.125, 0.3254], ["Sb", 0.375, 0.375, 0.3254], ["Sb", 0.125, 0.625, 0.3254], ["Sb", 0.375, 0.875, 0.3254], ["Sb", 0.625, 0.125, 0.3254], ["Sb", 0.875, 0.375, 0.3254], ["Sb", 0.625, 0.625, 0.3254], ["Sb", 0.875, 0.875, 0.3254], ["Ga", 0.0, 0.0, 0.2789], ["Ga", 0.25, 0.25, 0.2789], ["Ga", 0.0, 0.5, 0.2789], ["Ga", 0.25, 0.75, 0.2789], ["Ga", 0.5, 0.0, 0.2789], ["Ga", 0.75, 0.25, 0.2789], ["Ga", 0.5, 0.5, 0.2789], ["Ga", 0.75, 0.75, 0.2789], ["Sb", 0.125, 0.375, 0.2324], ["Sb", 0.375, 0.125, 0.2324], ["Sb", 0.125, 0.875, 0.2324], ["Sb", 0.375, 0.625, 0.2324], ["Sb", 0.625, 0.375, 0.2324], ["Sb", 0.875, 0.125, 0.2324], ["Sb", 0.625, 0.875, 0.2324], ["Sb", 0.875, 0.625, 0.2324], ["Ga", 0.0, 0.25, 0.1859], ["Ga", 0.25, 0.0, 0.1859], ["Ga", 0.0, 0.75, 0.1859], ["Ga", 0.25, 0.5, 0.1859], ["Ga", 0.5, 0.25, 0.1859], ["Ga", 0.75, 0.0, 0.1859], ["Ga", 0.5, 0.75, 0.1859], ["Ga", 0.75, 0.5, 0.1859], ["Sb", 0.125, 0.125, 0.1395], ["Sb", 0.375, 0.375, 0.1395], ["Sb", 0.125, 0.625, 0.1395], ["Sb", 0.375, 0.875, 0.1395], ["Sb", 0.625, 0.125, 0.1395], ["Sb", 0.875, 0.375, 0.1395], ["Sb", 0.625, 0.625, 0.1395], ["Sb", 0.875, 0.875, 0.1395], ["Ga", 0.9825, 0.0136, 0.094], ["Ga", 0.2454, 0.2581, 0.0949], ["Ga", 0.996, 0.5005, 0.093], ["Ga", 0.2371, 0.7669, 0.0952], ["Ga", 0.5059, 0.9954, 0.0909], ["Ga", 0.7357, 0.2648, 0.0926], ["Ga", 0.5003, 0.5012, 0.0906], ["Ga", 0.7421, 0.7522, 0.0908], ["Sb", 0.1166, 0.3735, 0.0466], ["Sb", 0.3927, 0.1518, 0.0527], ["Sb", 0.1163, 0.9009, 0.0487], ["Sb", 0.362, 0.6375, 0.0529], ["Sb", 0.6385, 0.3972, 0.0378], ["Sb", 0.8488, 0.1314, 0.0481], ["Sb", 0.6118, 0.8564, 0.0388], ["Sb", 0.8662, 0.6204, 0.0438], ["Ga", 0.9625, 0.2713, 0.0038], ["Ga", 0.2584, 0.0333, 0.0137], ["Ga", 0.0311, 0.7282, 0.016], ["Ga", 0.2106, 0.5414, 0.0108], ["Ga", 0.5002, 0.2724, 0.9969], ["Ga", 0.7392, 0.9928, 0.9984], ["Ga", 0.4682, 0.7218, 0.9914], ["Ga", 0.808, 0.4837, 0.9826], ["O", 0.113, 0.6354, 0.9888], ["Si", 0.1282, 0.8889, 0.9025], ["Si", 0.7895, 0.6584, 0.8104], ["O", 0.6907, 0.4, 0.5449], ["O", 0.6989, 0.0452, 0.7388], ["O", 0.2789, 0.9466, 0.7879], ["O", 0.6527, 0.5909, 0.6541], ["Si", 0.9031, 0.122, 0.5376], ["O", 0.0479, 0.0082, 0.7166], ["Si", 0.6499, 0.3198, 0.5812], ["Si", 0.037, 0.2872, 0.5727], ["O", 0.5073, 0.1867, 0.9478], ["O", 0.8207, 0.5442, 0.791], ["O", 0.9448, 0.2454, 0.8482], ["O", 0.3926, 0.4963, 0.7601], ["Si", 0.0844, 0.6505, 0.878], ["Si", 0.1411, 0.672, 0.5635], ["Si", 0.4641, 0.1065, 0.7017], ["O", 0.3321, 0.4053, 0.5609], ["O", 0.0269, 0.9563, 0.9204], ["O", 0.1524, 0.2797, 0.8367], ["O", 0.713, 0.315, 0.7049], ["O", 0.9564, 0.1803, 0.5789], ["O", 0.6202, 0.8503, 0.7491], ["O", 0.8735, 0.1145, 0.9096], ["O", 0.6028, 0.9766, 0.8118], ["O", 0.8984, 0.8676, 0.719], ["O", 0.4214, 0.5393, 0.6135], ["Si", 0.0333, 0.2927, 0.8172], ["O", 0.6854, 0.515, 0.7303], ["O", 0.0187, 0.4991, 0.6433], ["O", 0.39, 0.8848, 0.5785], ["Si", 0.3169, 0.4159, 0.7855], ["Si", 0.1382, 0.0922, 0.7011], ["O", 0.7221, 0.3129, 0.6227], ["Si", 0.7075, 0.5296, 0.5356], ["O", 0.3574, 0.3242, 0.6321], ["Si", 0.3556, 0.4269, 0.5131], ["Si", 0.549, 0.1123, 0.5474], ["O", 0.36, 0.3148, 0.4885], ["O", 0.8886, 0.7858, 0.6451], ["O", 0.2884, 0.8667, 0.7122], ["O", 0.2836, 0.6755, 0.7426], ["O", 0.2807, 0.1013, 0.8446], ["Si", 0.6113, 0.1923, 0.8527], ["O", 0.793, 0.9175, 0.7926], ["O", 0.8273, 0.4416, 0.8595], ["Si", 0.697, 0.39, 0.7453], ["O", 0.2623, 0.507, 0.4959], ["Si", 0.6167, 0.947, 0.8592], ["O", 0.227, 0.1252, 0.9716], ["O", 0.0134, 0.132, 0.9661], ["Si", 0.7001, 0.0444, 0.6889], ["O", 0.3991, 0.7268, 0.6345], ["O", 0.1938, 0.5713, 0.8842], ["Si", 0.2658, 0.9713, 0.8358], ["O", 0.888, 0.7278, 0.7904], ["O", 0.495, 0.5865, 0.9674], ["Si", 0.9324, 0.4625, 0.518], ["Mg", 0.551, 0.6442, 0.6141], ["Mg", 0.2042, 0.4108, 0.9222], ["O", 0.8327, 0.0106, 0.5411], ["O", 0.778, 0.1386, 0.6696], ["O", 0.436, 0.1495, 0.5664], ["O", 0.7413, 0.1801, 0.8508], ["O", 0.2432, 0.0726, 0.7282], ["O", 0.1125, 0.3376, 0.6102], ["O", 0.5771, 0.0687, 0.8809], ["Si", 0.3203, 0.5632, 0.8658], ["O", 0.6664, 0.5815, 0.4905], ["O", 0.5498, 0.8393, 0.8722], ["O", 0.393, 0.4975, 0.8994], ["O", 0.0318, 0.5258, 0.4978], ["O", 0.5662, 0.2923, 0.8757], ["O", 0.1692, 0.0472, 0.5725], ["O", 0.3925, 0.5639, 0.6871], ["O", 0.8889, 0.3948, 0.4771], ["O", 0.4725, 0.7828, 0.8022], ["O", 0.0295, 0.4127, 0.716], ["Si", 0.848, 0.5514, 0.8877], ["O", 0.0759, 0.6923, 0.8307], ["O", 0.5619, 0.1016, 0.4987], ["Si", 0.9474, 0.4402, 0.6779], ["O", 0.0435, 0.2449, 0.7709], ["O", 0.9631, 0.3846, 0.556], ["O", 0.7439, 0.9314, 0.8698], ["O", 0.5294, 0.3571, 0.5964], ["O", 0.0965, 0.7882, 0.7132], ["O", 0.3777, 0.1372, 0.6671], ["O", 0.0224, 0.9367, 0.615], ["Si", 0.1458, 0.9857, 0.6148], ["Si", 0.8649, 0.1503, 0.863], ["O", 0.4833, 0.2071, 0.7325], ["Si", 0.3208, 0.8052, 0.6066], ["O", 0.9349, 0.8464, 0.8498], ["O", 0.2086, 0.3809, 0.7589], ["O", 0.3599, 0.8974, 0.856], ["O", 0.5765, 0.7885, 0.5832], ["O", 0.0406, 0.8704, 0.7808], ["Si", 0.8554, 0.432, 0.8111], ["Si", 0.6784, 0.9508, 0.772], ["O", 0.1296, 0.2439, 0.5417], ["O", 0.6638, 0.6023, 0.5713], ["O", 0.28, 0.5054, 0.9618], ["O", 0.5845, 0.3629, 0.7684], ["Si", 0.406, 0.4116, 0.6008], ["O", 0.6672, 0.6934, 0.7982], ["O", 0.8997, 0.3207, 0.6647], ["O", 0.1348, 0.2294, 0.7015], ["Si", 0.8171, 0.8198, 0.6852], ["O", 0.5758, 0.0783, 0.6758], ["O", 0.228, 0.6867, 0.6666], ["O", 0.9814, 0.5759, 0.8903], ["Mg", 0.7198, 0.7478, 0.5688], ["O", 0.3472, 0.922, 0.997], ["O", 0.6437, 0.0197, 0.9558], ["Si", 0.9408, 0.0378, 0.9415], ["O", 0.5076, 0.6682, 0.74], ["O", 0.1523, 0.7081, 0.5169], ["O", 0.1187, 0.5443, 0.5742], ["O", 0.1344, 0.1466, 0.8995], ["O", 0.7915, 0.3526, 0.779], ["Si", 0.3562, 0.8987, 0.9495], ["O", 0.0475, 0.7361, 0.5891], ["O", 0.4446, 0.3779, 0.9602], ["Si", 0.1437, 0.1154, 0.5309], ["Si", 0.2231, 0.7515, 0.7084], ["Mg", 0.2422, 0.2375, 0.6507], ["O", 0.7485, 0.806, 0.5131], ["O", 0.851, 0.5235, 0.6865], ["O", 0.2941, 0.2874, 0.8928], ["Si", 0.3286, 0.6047, 0.6467], ["Si", 0.2199, 0.2017, 0.8683], ["O", 0.2239, 0.1018, 0.494], ["O", 0.8349, 0.2098, 0.5142], ["O", 0.4379, 0.0037, 0.7319], ["Si", 0.1242, 0.4754, 0.6158], ["O", 0.4943, 0.8717, 0.5103], ["Si", 0.1305, 0.1821, 0.9476], ["O", 0.0996, 0.7595, 0.9044], ["O", 0.2359, 0.504, 0.6378], ["O", 0.4342, 0.9919, 0.9289], ["Si", 0.5125, 0.8826, 0.559], ["Si", 0.9917, 0.7817, 0.8124], ["O", 0.9882, 0.4153, 0.8093], ["Si", 0.8505, 0.8855, 0.5257], ["Mg", 0.4445, 0.2997, 0.9088], ["Si", 0.7317, 0.5847, 0.6912], ["O", 0.2301, 0.8902, 0.6258], ["O", 0.737, 0.923, 0.6737], ["O", 0.2363, 0.9083, 0.9288], ["O", 0.4755, 0.4836, 0.5118], ["O", 0.8684, 0.8266, 0.5709], ["O", 0.2568, 0.7067, 0.5836], ["O", 0.8651, 0.9664, 0.9699], ["O", 0.8394, 0.547, 0.5332], ["O", 0.9391, 0.8774, 0.4911], ["O", 0.9045, 0.0494, 0.8358], ["Si", 0.4093, 0.5023, 0.9503], ["O", 0.3769, 0.681, 0.8596], ["O", 0.1532, 0.9272, 0.8556], ["Si", 0.9614, 0.821, 0.6066], ["O", 0.1167, 0.3109, 0.9514], ["O", 0.796, 0.545, 0.9318], ["O", 0.6431, 0.1971, 0.5649], ["O", 0.0192, 0.0784, 0.5143], ["Si", 0.0217, 0.8834, 0.7324], ["O", 0.7973, 0.6506, 0.8596], ["O", 0.8776, 0.3579, 0.9743], ["Si", 0.4389, 0.7952, 0.8489], ["Si", 0.3146, 0.967, 0.7416], ["Si", 0.8439, 0.9344, 0.8374], ["Si", 0.5027, 0.2632, 0.776], ["Si", 0.5687, 0.7451, 0.7717], ["Si", 0.1041, 0.322, 0.7377], ["Si", 0.5401, 0.066, 0.934], ["Mg", 0.4544, 0.1985, 0.6197], ["O", 0.4117, 0.7808, 0.9447], ["O", 0.298, 0.4841, 0.8274], ["O", 0.556, 0.1793, 0.8084], ["O", 0.5804, 0.994, 0.5678], ["O", 0.154, 0.0814, 0.6511], ["O", 0.3873, 0.3069, 0.7942], ["Si", 0.7764, 0.2717, 0.6649], ["O", 0.7617, 0.7123, 0.7036], ["Si", 0.3939, 0.6037, 0.7328]]}, "definitions": "The barrier for holes is the channel's valence edge less the insulator's, and that for electrons is the insulator's conduction edge less the channel's. By our own rule, the glass's valence edge passes over one filled level for every 20 anions, which in oxides usually puts it 0.2 to 0.7 eV under the highest, and with nitrogen can put it further. Its conduction edge passes over up to as many empty levels that are spread over fewer than ten atoms.", "run_times": ["r²SCAN and HSE06 on the channel's crystal in our DFT code (8 atoms): 64 s on 16 vCPUs (AMD EPYC).", "melt, quench and vibrations of the glass with PET-MAD, 6 runs (116 atoms): 1,085 to 1,237 s each on 4 vCPUs (Intel Xeon).", "r²SCAN relaxation of the glass in our DFT code, 6 runs (116 atoms): 180 to 485 s each on 16 vCPUs (AMD EPYC, Intel Xeon).", "levels of the glass in our DFT code, once with HSE06 and twice with dielectric-dependent PBE0, 6 runs (116 atoms): 208 to 313 s each on 16 vCPUs (AMD EPYC).", "melt and quench of the insulator on the channel with PET-MAD, 10 runs (274 atoms): 1,250 to 1,542 s each on 16 vCPUs (AMD EPYC).", "r²SCAN relaxation of the stack in our DFT code, 10 runs (274 atoms): 437 to 1,394 s each on 16 vCPUs (Intel Xeon)."]}